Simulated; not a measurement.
{"formula": "TlCuThSe3", "space_group": "Cmcm", "property": "point defect", "of": {"defect": "F on Se's site", "site": ["Se", "8f", 0, 0.367, 0.5664]}, "method": {"name": "HSE06 supercell at one k-point, with the atoms held where r²SCAN+rVV10 left them after a search in PBEsol, and corrected for its size", "program": "VASP 6.6.1, with our DFT code for the band gap and the permittivities, and pydefect 0.10.1 for the correction"}, "notes": ["Charges from +1 to −3 were calculated, in a supercell of 48 atoms whose images lie 9.5 Å apart. There, at one mean-value k-point, away from Γ, VASP relaxed 20 defect structures with PBEsol, and then, with r²SCAN+rVV10, the best at each charge that the defect held. A relaxation stops, often at its first step in the second functional, once it is predicted to gain under 4 meV more in the first or 8 meV in the second, and that gain is counted. One that runs out of steps may have up to 50 meV left. The size correction (after Kumagai and Oba) uses a static permittivity of 15 to 21 by axis. Of two sites it is on the one that is lowest at a charge of +1, by 0.45 eV in PBEsol. Its other charges were started only there, and on another site its levels may differ.", "Only the nearest neighbours are listed, so longer bonds may be left out.", "The remaining notes are on the crystal's structure and ground state.", "r²SCAN+rVV10 puts Cu's and Ag's filled d levels too high, so such a compound's gap is typically 0.6 to 1.1 eV too narrow, and can close."], "caution": "Some of these results are doubtful; see the notes after them.", "values": {"host_band_gap_eV": 2.26, "stable_charges": [1, -1], "transition_levels": [{"charges": "+1/-1", "above_valence_band_eV": 2.03, "below_conduction_band_eV": 0.23}]}, "structure": {"cell": {"a": 4.173, "b": 14.232, "c": 10.887}, "sites": [["Tl", "4c", 0, 0.2518, 0.25], ["Cu", "4c", 0, 0.5343, 0.25], ["Th", "4a", 0, 0, 0], ["Se", "4c", 0, 0.9328, 0.25], ["Se", "8f", 0, 0.367, 0.5664]], "relaxed_in": "r²SCAN+rVV10", "starting_structure": "a measured one from the Crystallography Open Database"}, "ground_state": {"method": "r²SCAN+rVV10", "program": "our DFT code", "energy_above_hull_meV_per_atom": 0, "magnetic_order": "none"}, "notes_on_the_results": {"notes": ["VASP then ran HSE06 on five of the defect's structures and on the perfect cell, with the atoms held. Those are the states that were stable in r²SCAN or might become so, and the hybrid hasn't tested any other charge. The valence-band top is the perfect cell's highest level, moved by r²SCAN's step from its k-point to the true top, and the gap of 2.3 eV is HSE06's by our DFT code. These values leave out spin–orbit coupling, which narrows the ground state's gap by 0.02 eV.", "As the Fermi level rises through the gap, the defect's charge goes from +1 to −1. (+1/−1) lies 2.03 eV above the valence-band top and 0.23 eV below the conduction-band bottom. It takes more than one electron at once (negative U), and there the charge 0 lies 0.14 eV higher.", "Counting from the valence-band top, the study from r²SCAN+rVV10's energies, in the same gap, has (+1/−1) at 1.83 eV.", "At a charge of +1, it has 2 Th at 2.36 Å, where Se had 1 Cu at 2.44 Å and 2 Th at 2.91 Å (of which 1 Cu is now 2.89 Å away), and lies 0.9 Å off the site. At a charge of −1, it has 2 Th at 2.36 Å, where Se had 1 Cu at 2.44 Å and 2 Th at 2.91 Å (of which 1 Cu is now 3.19 Å away), and lies 1.3 Å off the site.", "Much of the conduction-band bottom lies on Th, whose 5f levels r²SCAN+rVV10 misplaces, so the defect's levels are less sure than usual."], "on_the_method": {"known_error": "Twenty donors' levels were 0.13 eV from measured ones on average, but the eight deeper than 0.1 eV were 0.3 off and the worst 1.2."}}, "run_times": {"this_property": ["Our DFT code, r²SCAN single point, 2 runs (12 atoms): 15 s (48 k-points) and 26 s (144 k-points) on 4 vCPUs (AMD EPYC).", "Our DFT code, r²SCAN single point with band energies (12 atoms, 48 k-points, bands at 52 k-points): 11 s on 16 vCPUs (AMD EPYC).", "Our DFT code, r²SCAN single point with band energies (12 atoms, 48 k-points, bands at 16 k-points): 23 s on 4 vCPUs (AMD EPYC).", "Our DFT code, HSE06 single point with band energies (12 atoms, 48 k-points, bands at 2 k-points): 3.6 min on 16 vCPUs (Intel Xeon).", "Our DFT code, r²SCAN single point with band energies (12 atoms, 81 k-points, bands at 4 k-points): 17 s on 4 vCPUs (Intel Xeon).", "Our DFT code, r²SCAN DFPT Γ-point phonons, permittivity and Born charges with their ground state (12 atoms, 81 k-points, further k-points of its own for the field's response): 50 s on 16 vCPUs (AMD EPYC).", "pydefect, finite-size charge corrections, 27 runs: 1 to 3 s each on 4 vCPUs, summing to 51 s.", "Its runs, timed or not, include those on the perfect crystal, and the semilocal search for the defect's structures."]}}